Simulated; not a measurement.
{"formula": "ZnSiO3", "space_group": "Ibam", "property": "surface energy and band edges", "of": {"face": "(0 1 1)", "termination": "Zn, with Si at 0.68 Å beneath it as cut"}, "method": {"name": "r²SCAN on a slab", "program": "dft"}, "notes": ["The cut isn't flat, but goes round some atoms.", "The cut breaks 7.7 Zn–O (1.95 Å) and 3.9 Si–O (1.63 Å) bonds per nm², for the two new faces together.", "The slab is bare and stoichiometric. A learned potential (PET-OMat) chose its cut and starting positions, from which r²SCAN relaxed it, with its middle held.", "The remaining notes are on the crystal's structure and ground state.", "The gap in r²SCAN is typically 20 to 30% too narrow, by our tests."], "caution": "Some of these results are doubtful; see the notes after them.", "values": {"surface_energy_J_per_m2": null, "ionisation_energy_eV": null, "electron_affinity_eV": null}, "structure": {"cell": {"a": 9.385, "b": 9.625, "c": 5.469}, "sites": [["Zn", "8g", 0, 0.1886, 0.25], ["Si", "8j", 0.2084, 0.4179, 0], ["O", "8f", 0.3347, 0, 0.25], ["O", "8j", 0.12, 0.8963, 0], ["O", "8j", 0.1189, 0.274, 0]], "relaxed_in": "r²SCAN", "starting_structure": "a calculated one from the Alexandria database", "slab": {"atoms": 100, "thickness_A": 23.8, "surface_cell": {"a": 7.26, "b": 7.26, "gamma": 99.4}}}, "ground_state": {"method": "r²SCAN", "program": "dft", "energy_above_hull_meV_per_atom": 39, "magnetic_order": "none"}, "notes_on_the_results": {"notes": ["More than 3.5 Å below the face, neighbouring atoms move 1.0 Å against each other as the slab relaxes, so it may no longer be a piece of this crystal. So its figures are unreliable, and none is given as a value.", "The remaining notes are on the crystal's structure and ground state.", "The crystal's relaxation moved far from the starting structure.", "Another structure of this formula, a measured one (COD 2106565) in space group C2/c, lies 11 meV per atom below the crystal."], "on_the_method": {"known_error": "None applies, since it gives no value."}}, "run_times": {"this_property": ["The learned potential PET-OMat, first guess at the structure, which DFT may not use (20 atoms): 10 s on 4 vCPUs (Intel Xeon).", "The learned potential PET-OMat, screening and relaxations of candidate slabs, 3 runs (at most 128 atoms): from 4.8 min (1 face) to 18 min (12 faces) on 16 vCPUs (AMD EPYC), summing to 29 min.", "r²SCAN relaxation in a fixed cell, 9 runs (cell with vacuum): from 20 s (60 atoms, 6 k-points, 9 steps) to 3.7 min (200 atoms, 4 k-points, 12 steps) on 16 vCPUs, summing to 11 min.", "r²SCAN single point, 9 runs (cell with vacuum): from 11 s (60 atoms, 9 k-points) to 1.8 min (200 atoms, 6 k-points) on 16 vCPUs (AMD EPYC), summing to 5.0 min.", "r²SCAN single point, 6 runs: from 10 s (20 atoms, 54 k-points) to 29 s (60 atoms, 6 k-points, cell with vacuum) on 4 vCPUs (AMD EPYC), summing to 1.8 min.", "r²SCAN single point with band energies, 4 runs (cell with vacuum): from 48 s (100 atoms, 12 k-points, bands at 18 k-points) to 3.0 min (200 atoms, 6 k-points, bands at 12 k-points) on 16 vCPUs, summing to 7.7 min.", "r²SCAN single point with band energies, 2 runs (20 atoms, bands at 1 k-point): 7 s (24 k-points) and 7 s (45 k-points) on 4 vCPUs (AMD EPYC).", "HSE06 single point with band energies (20 atoms, 24 k-points, bands at 2 k-points): 14 s on 16 vCPUs (AMD EPYC).", "HSE06 single point, 2 runs (60 atoms, 6 k-points, cell with vacuum): 48 to 75 s each on 16 vCPUs (AMD EPYC).", "Together these used 15 vCPU-hours.", "These runs were for 5 cuts of its faces together."]}}